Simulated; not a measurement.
{"formula": "LaLuCu2O2S2", "space_group": "P4mm", "property": "relaxed structure and formation energy", "method": {"name": "r²SCAN", "program": "dft", "known_error": "On compounds other than oxides and halides in our tests, it missed measured formation enthalpies by 0.06 eV per atom and volumes by 1.6% on average. Its competing phases and elements may have used any of our builds. Put on one zero, their energies agreed within 0.13 meV per atom in nine of ten, but about one magnetic run in fifty ended in another state."}, "notes": ["A learned potential took the relaxation's first steps, and DFT finished it. No distortion of lower symmetry was looked for, except any that an order of spins or orbitals brings, so the crystal may be unstable against one.", "The hull is built from a list of measured and predicted phases of these elements, in the same method. Most of those were relaxed by a learned potential and then loosely by DFT, which in a few left the potential's cell as it was.", "In our tests the cohesive energies of 22 transition metals missed by 0.4 eV per atom on average, and a compound carries its elements' errors in proportion.", "A label such as S1 counts that element's sites, in the structure's order.", "Our list of phases has no other structure of this formula, so none was compared.", "r²SCAN binds monovalent Cu in oxides too weakly against divalent Cu and the metal, by about 0.1 eV for each Cu atom in our test against measurement. So it makes Cu₂O unstable against CuO and Cu, though the real one is stable.", "r²SCAN puts Cu's and Ag's filled d levels too high, so such a compound's gap is typically 0.6 to 1.1 eV too narrow, and can close."], "values": {"formation_energy_eV_per_atom": -2.206, "energy_above_hull_meV_per_atom": 50, "cohesive_energy_eV_per_atom": 5.66, "band_gap_eV": 1.7, "gap_is_direct": true, "least_direct_gap_eV": 1.7, "density_g_per_cm3": 7.09, "volume_Å3_per_atom": 15.72, "magnetic_order": "none", "dimensions_of_bonding": 3, "is_polar": true, "nearest_neighbours_Å": {"Lu–O": 2.19, "Cu–S": 2.36, "La–O": 2.36}, "neighbours": {"La": "4 O at 2.36 Å and 4 S at 3.16 Å [1 more S at 3.99 Å]", "Lu": "4 O at 2.19 Å and 4 S at 3.18 Å", "Cu": "4 S (2 at 2.36 and 2 at 2.43 Å) and 4 Cu at 2.74 Å [CuS₄ tetrahedron]", "O": "2 Lu at 2.19 Å and 2 La at 2.36 Å", "S1": "4 Cu at 2.36 Å and 4 Lu at 3.18 Å", "S2": "4 Cu at 2.43 Å and 4 La at 3.16 Å"}, "shortest_distances_of_other_pairs_Å": {"Lu–Cu": 3.54, "La–Lu": 3.62, "La–Cu": 3.62, "La–La": 3.87, "Lu–Lu": 3.87}, "lowest_mixture_of_other_formulas": [{"formula": "LaCuOS", "space_group": "P4/nmm", "share_of_atoms": 0.5, "formation_energy_eV_per_atom": -2.268, "structure_is_from": "the Materials Project"}, {"formula": "Lu2O2S", "space_group": "P-3m1", "share_of_atoms": 0.312, "formation_energy_eV_per_atom": -3.457, "structure_is_from": "the Materials Project"}, {"formula": "Cu3S2", "space_group": "P-42_1m", "share_of_atoms": 0.156, "formation_energy_eV_per_atom": -0.267, "structure_is_by_analogy": true}, {"formula": "Cu", "share_of_atoms": 0.031}], "energy_above_that_mixture_meV_per_atom": 50}, "structure": {"cell": {"a": 3.868, "c": 8.406}, "sites": [["La", "1a", 0, 0, 0], ["Lu", "1b", 0.5, 0.5, 0.2824], ["Cu", "2c", 0.5, 0, 0.6357], ["O", "2c", 0.5, 0, 0.1605], ["S", "1a", 0, 0, 0.4751], ["S", "1b", 0.5, 0.5, 0.8109]], "relaxed_in": "r²SCAN", "before_relaxation": {"source": "a calculated one from the Open Quantum Materials Database", "space_group": "P4mm", "cell": {"a": 3.862, "c": 8.384}, "sites": [["La", "1a", 0, 0, 0], ["Lu", "1b", 0.5, 0.5, 0.2809], ["Cu", "2c", 0.5, 0, 0.6394], ["O", "2c", 0.5, 0, 0.1608], ["S", "1a", 0, 0, 0.476], ["S", "1b", 0.5, 0.5, 0.8144]]}}, "notes_on_the_results": {"notes": ["Through its 4 O and 4 S, La shares faces with 4 La, edges with 4 Lu and 4 Cu, and corners with 4 La and 8 Cu. Through its 4 O and 4 S, Lu shares faces with 4 Lu, edges with 4 La and 4 Cu, and corners with 4 Lu and 8 Cu. Through its 4 S, Cu shares edges with 2 La, 2 Lu and 4 Cu, and corners with 4 La, 4 Lu and 4 Cu (Cu–S–Cu 105 to 110°).", "The formation energy is relative to double hcp La, hcp Lu (ferromagnetic in r²SCAN, unlike the real metal; the moments lower that metal by about 25 meV per Lu atom), fcc Cu, O₂ molecules and orthorhombic S₈.", "No moments survive from a start with parallel spins.", "The band gap is direct, at Γ."]}, "run_times": {"relaxation_and_ground_state": ["The learned potential PET-MAD, first guess at the structure, which DFT may not use (8 atoms): 14 s on 4 vCPUs (Intel Xeon).", "r²SCAN single point, 2 runs (8 atoms): 9 s (294 k-points) and 12 s (72 k-points, spin-polarised) on 4 vCPUs (Intel Xeon).", "r²SCAN relaxation (8 atoms, 72 k-points, 8 steps): 19 s on 4 vCPUs (Intel Xeon).", "r²SCAN single point with band energies, 2 runs (8 atoms, 72 k-points): 8 s (bands at 3 k-points) and 16 s (bands at 69 k-points) on 4 vCPUs (Intel Xeon).", "Together these used 5.2 vCPU-minutes."]}}